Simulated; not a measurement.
{"material": "amorphous Fe₅₆Nb₂₀B₁₃Ga₁₁", "nominal_atomic_percent": {"B": 13.0, "Fe": 56.0, "Ga": 11.0, "Nb": 20.0}, "how_its_cells_were_made": "The learned potential PET-OMat-S 1.0 cooled 4 melts of about 100 atoms (starting temperature 3100 to 3300 K) at 87 to 90 K/ps, with its pressure corrected to DFT's, to 45% of their starting temperature, and then to 300 K in a few ps. VASP, in r²SCAN at one k-point, with collinear spin from a ferromagnetic start, then relaxed each glass's atoms and volume at 0 K. So fast a quench leaves more disorder than a real glass has, and the composition may really crystallise or unmix.", "cell": "Number 1 of 4. One cell's values scatter about the glass's.", "atoms_in_the_cell": {"B": 13, "Fe": 56, "Ga": 11, "Nb": 20}, "structure": {"method": "A learned potential's quench, relaxed in r²SCAN by VASP.", "cubic_cell_side_angstrom": 10.812, "positions_angstrom": {"B": [[1.97, 8.16, 2.18], [0.61, 2.83, 7.44], [3.11, 1.56, 1.63], [9.68, 6.89, 2.77], [9.54, 4.01, 10.35], [0.89, 9.93, 0.98], [0.48, 0.65, 0.05], [3.3, 2.89, 5.91], [10.71, 5.66, 2.1], [2.02, 8.33, 0.33], [8.33, 3.18, 0.82], [2.26, 10.76, 8.6], [8.06, 6.28, 3.24]], "Fe": [[6.45, 7.32, 3.98], [2.68, 10.24, 2.01], [2.07, 4.49, 7.07], [6.77, 7.33, 8.98], [1.35, 2.28, 5.65], [4.83, 8.65, 5.27], [9.45, 3.34, 8.12], [2.71, 9.09, 4.06], [5.49, 2.89, 8.97], [9.65, 5.06, 3.79], [5.19, 5.97, 5.53], [8.67, 1.69, 2.2], [0.63, 4.16, 8.96], [7.13, 9.58, 4.6], [9.73, 2.01, 10.61], [6.1, 7.08, 1.18], [4.28, 2.35, 0.07], [8.79, 10.12, 6.4], [0.28, 9.19, 3.02], [0.78, 9.63, 9.71], [9.06, 5.85, 9.23], [1.17, 4.11, 3.12], [5.09, 0.14, 4.32], [9.31, 10.69, 3.84], [3.52, 3.56, 2.4], [6.12, 10.36, 6.67], [1.97, 8.72, 7.82], [9.91, 1.56, 6.46], [4.78, 8.72, 7.97], [6.31, 3.54, 0.99], [0.78, 0.13, 4.81], [4.9, 0.39, 8.88], [4.4, 4.16, 7.02], [10.13, 2.47, 4.1], [0.67, 8.75, 5.68], [0.52, 10.6, 7.26], [7.71, 3.5, 9.68], [2.51, 0.61, 10.62], [7.27, 9.73, 8.63], [3.29, 9.32, 9.82], [0.61, 1.45, 8.97], [0.22, 5.2, 0.12], [7.87, 3.69, 3.08], [10.14, 3.59, 1.72], [4.75, 0.14, 1.04], [5.47, 1.97, 2.53], [9.2, 5.71, 6.81], [7.47, 5.44, 4.99], [4.02, 7.01, 10.12], [8.58, 3.49, 5.71], [0.95, 6.86, 3.73], [6.03, 5.22, 2.86], [2.91, 4.6, 4.7], [3.88, 8.3, 1.24], [5.35, 9.12, 2.79], [0.6, 6.58, 6.74]], "Ga": [[6.98, 0.07, 2.36], [4.75, 6.3, 7.92], [4.5, 5.15, 0.94], [7.5, 1.64, 7.72], [5.73, 9.12, 10.5], [5.08, 1.71, 6.58], [6.25, 5.29, 9.99], [9.37, 0.17, 8.87], [0.22, 4.44, 5.57], [8.31, 8.18, 10.49], [3.22, 4.57, 9.45]], "Nb": [[1.58, 2.94, 0.31], [2.13, 6.02, 1.31], [9.8, 8.27, 8.08], [7.46, 1.41, 4.84], [1.46, 6.76, 9.24], [3.11, 1.6, 3.97], [5.39, 3.5, 4.65], [6.93, 4.63, 7.38], [3.11, 10.48, 6.35], [7.03, 1.18, 10.62], [8.43, 5.61, 1.04], [3.89, 6.77, 3.3], [9.44, 10.39, 0.84], [10.67, 7.73, 0.79], [0.68, 1.15, 2.29], [7.03, 7.74, 6.63], [2.87, 2.2, 8.2], [8.07, 8.45, 2.36], [2.87, 7.19, 6.05], [9.24, 7.69, 4.94]]}}, "density": {"method": "The volume that VASP's r²SCAN gave after the learned potential's quench.", "known_error": "Against 31 measured amorphous metals it was 3% high on average, and its root-mean-square error in a change was 9%.", "g_per_cm3": 7.74}}